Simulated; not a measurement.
{"formula": "HfO2", "space_group": "Pca2_1", "property": "point defect", "of": {"defect": "interstitial Pd"}, "method": {"name": "r²SCAN supercell at one k-point, searched from several starting structures in PBEsol, corrected for its size, and set against HSE06's band edges, with the energies of the states that are stable or nearly so from a larger supercell of 192 atoms", "program": "VASP 6.6.1, with our DFT code for the band edges and the permittivity, and pydefect 0.10.1 for the correction", "known_error": "Twenty-nine levels of Ti to Cu, nearly all in tetrahedral semiconductors, were 0.2 eV from measured ones on average, but both in gaps of over 3.5 eV were 0.8 too high; formation energies were 0.5 eV off for Schottky and Frenkel pairs, nearly all in halides, and a like calculation of neutral oxygen vacancies was 0.8 eV off; those tests had no larger supercell and no 4d or 5d guest."}, "notes": ["Charges from +4 to −4 were calculated, in a supercell of 96 atoms whose images lie 10.5 Å apart. There, at one mean-value k-point, away from Γ, VASP relaxed 40 defect structures with PBEsol, and then, with r²SCAN, the best at each charge that the defect held. A relaxation stops, often at its first step in the second functional, once it is predicted to gain under 4 meV more in the first or 8 meV in the second, and that gain is counted. One that runs out of steps may have up to 50 meV left. The size correction (after Kumagai and Oba) uses a static permittivity of 19 to 24 by axis.", "Where Pd has a partly filled d or f shell, its levels are less sure, since r²SCAN misplaces such a shell.", "The remaining notes are on the crystal's structure and ground state.", "The gap in r²SCAN is typically 20 to 30% too narrow, by our tests."], "caution": "Some of these results are doubtful; see the notes after them.", "values": {"host_band_gap_eV": 6.08, "stable_charges": [4, 2, 1, 0, -2, -3, -4], "further_charges_may_be_stable": true, "transition_levels": [{"charges": "+4/+2", "above_valence_band_eV": 1.2, "below_conduction_band_eV": 4.88}, {"charges": "+2/+1", "above_valence_band_eV": 2.46, "below_conduction_band_eV": 3.62}, {"charges": "+1/0", "above_valence_band_eV": 2.78, "below_conduction_band_eV": 3.3}, {"charges": "0/-2", "above_valence_band_eV": 4.74, "below_conduction_band_eV": 1.34}, {"charges": "-2/-3", "above_valence_band_eV": 5.22, "below_conduction_band_eV": 0.86}, {"charges": "-3/-4", "above_valence_band_eV": 5.75, "below_conduction_band_eV": 0.33}], "formation_energy_with_fermi_level_at_valence_band_top_eV": {"+4": -2.17, "+3": -0.88, "+2": 0.23, "+1": 2.7, "0": 5.48, "-1": 10.32, "-2": 14.96, "-3": 20.18, "-4": 25.93}, "formation_energy_with_fermi_level_in_mid_gap_eV": 5.48, "growth_for_these_energies": {"favours_the_defect": "most", "chemical_potentials_from_elements_at_0_K_eV": {"Pd": 0.0}, "in_equilibrium_with": ["elemental Pd"]}, "unpaired_electrons": {"+4": 0, "+2": 0, "+1": 1, "0": 0, "-2": 0, "-3": 1, "-4": 0}, "capture_of_a_carrier": {"charge_before": 1, "captures": "electron", "zero_phonon_line_eV": 3.3, "relaxation_energy_eV": 1.39, "mean_phonon_energy_meV": 55, "huang_rhys_factor": null, "classical_barrier_to_nonradiative_capture_eV": 0.66, "emission_peak_if_radiative_eV": 1.91, "emission_width_at_300_K_eV": 0.73}}, "structure": {"cell": {"a": 5.247, "b": 5.031, "c": 5.06}, "sites": [["Hf", "4a", 0.0325, 0.233, 0], ["O", "4a", 0.133, 0.43, 0.3602], ["O", "4a", 0.2321, 0.9611, 0.7499]], "relaxed_in": "r²SCAN", "starting_structure": "a calculated one from the Materials Project"}, "ground_state": {"method": "r²SCAN", "program": "our DFT code", "energy_above_hull_meV_per_atom": 20, "magnetic_order": "none"}, "notes_on_the_results": {"notes": ["Aligned by the mean electrostatic potential, HSE06's valence-band top lies 0.71 eV below r²SCAN's, and its conduction-band bottom 0.47 eV above r²SCAN's, whose gap is 4.90 eV with the supercell's settings. These values leave out spin–orbit coupling, which narrows the ground state's gap by 0.05 eV. Unless it is said below, a deep level stays put while those edges move, so its depth changes by that edge's shift.", "With r²SCAN, VASP also relaxed the states that are stable or nearly so in a larger supercell, of 192 atoms whose images lie 14.3 Å apart, and corrected them likewise. That changed their energies by +0.70 eV at +4, +0.35 eV at +3, +0.01 eV at +2, −0.05 eV at +1, −0.05 eV at 0, −0.11 eV at −1, −0.13 eV at −2, −0.16 eV at −3 and −0.34 eV at −4. The results include those changes, while the structures, the relaxation that follows a capture and any other state's energy are the first cell's. Counting from the valence-band top, the first cell alone gave (+4/+2) at 1.55 eV; (+2/+1) at 2.52 eV; (+1/0) at 2.79 eV; (0/−2) at 4.78 eV; (−2/−3) at 5.25 eV; (−3/−4) at 5.93 eV. A still larger cell might move (+4/+2) and (−3/−4) by up to as much again, either way.", "The level (+4/+2) takes more than one electron at once, but there the charge +3 lies 0.09 eV higher, so near that a negative U isn't shown. The level (0/−2) takes more than one electron at once (negative U), and there the charge −1 lies 0.11 eV higher.", "At a charge of +2, it has 5 O at 1.95 to 2.38 Å. At a charge of +1, with one unpaired electron and 59% of the atoms' spin on one Pd, it has 5 O at 2.04 to 2.37 Å. At a charge of +4, it has 6 O at 1.95 to 2.01 Å, and 4 O atoms have moved 0.6 to 0.8 Å off their sites. At a charge of 0, it has 4 O at 2.16 to 2.30 Å and 3 Hf at 2.43 to 2.56 Å, and one O atom has moved 0.8 Å away from it. At a charge of −2, it has 6 O at 2.22 to 2.68 Å and 4 Hf at 2.40 to 2.65 Å, and one O atom has moved 1.4 Å away from it.", "At a charge of +1 the defect can capture an electron from the conduction-band bottom, which frees 3.30 eV. The atoms then move, by 9.0 amu^½ Å in mass-weighted distance, and give 1.39 eV to phonons, so the emission peaks at 1.91 eV. Of that relaxation, 0.31 eV is the correction for the cell's size, mostly for the ions' polarisation beyond it. The motion and its forces are only those within the cell. By the forces that set off that motion, the phonons' mean energy is 55 meV, and so the Huang–Rhys factor is 25. That makes the band 0.65 eV wide at half its height in the cold, and 0.73 eV at 300 K. The two states' parabolas cross 0.66 eV up, which is the classical barrier to capture without light. Any error in HSE06's gap passes into these energies. Stiff modes rule the phonons' mean energy, and far softer ones the atoms' motion, so that Huang–Rhys factor can't be trusted. This isn't the light of a transition within Pd's own d or f shells, which wasn't calculated. The electron is taken from its band's edge, though by this method it first traps itself in this crystal, by 0.36 eV, which would lower the zero-phonon line by as much. In our tests in GaN, this method's emission peaks were 0.15 to 0.9 eV too low.", "With the Fermi level less than 0.54 eV above the valence-band top its energy is below zero, so it would form until it had pushed the Fermi level back.", "The size correction reaches 1.8 eV in the first supercell, so the energy at a charge of +4 is less sure. The level (−3/−4) lies inside r²SCAN's own conduction band, and would leave the gap if it moved with that edge to HSE06's. By this method, the last electron at a charge of −4 is bound hardly more deeply, if at all, than one that traps itself in the perfect crystal, which gains 0.36 eV with its self-interaction avoided. So it may belong or pass to the host, and that charge may not be stable. Its structure at a charge of −3 and −4 isn't described here, and may differ by bonds that are broken or made. No charge more positive than +4 was calculated, though it may reach one, so a level may be missing, and the formation energy too high. Each charge's spin was chosen at a k-point that splits degenerate levels, and in PBEsol unless another came close there, so a higher one may be the true one. Only its likeliest places were calculated, so a lower one may have been missed. Only the nearest neighbours are listed, so longer bonds may be left out. HSE06 often makes so wide a gap too narrow, by a few tenths of an eV or, in the widest, by over 2 eV, so levels may lie further from one edge or both than is given, and one just inside the true gap may be missed. The edges' error also passes into the formation energies of charged states, and of those with a shallow or localised carrier.", "The functionals r²SCAN and HSE06 agree that this defect can turn positive (a donor level) or negative (an acceptor level), and that it is stable at a charge of +4, +2, +1, 0, −2, −3 and −4. A level counts here however deep it is, and needn't dope the crystal. Further charges may be stable in each. Of the levels that can be compared, (+4/+2) differs most: r²SCAN and HSE06 put it 20% and 18% of the way up their gaps, and differ by 2% of the gap. These results aren't independent: the hybrid starts from r²SCAN's structures and spins and tries no other charge, and r²SCAN takes HSE06's band edges. The defect wasn't calculated in DD-RSH-CAM.", "Across a series of dopants between the atoms in this crystal, r²SCAN and HSE06 mostly agree on the trend of the levels that both give as values. Among 16 dopants, 75 pairs of those levels have the same charges and lie at least 5% of the gap apart in some functional, and both put 74 of these pairs in the same order. That leaves out any level that one of them doesn't settle, on which they may agree less. On whether a dopant can turn positive, negative, both or neither anywhere in the gap, they agree for 17 of the 17 whose stable charges both give. DD-RSH-CAM has too few of those levels to be compared.", "The remaining notes are on the crystal's structure and ground state.", "The crystal lies 20 meV per atom above another structure of this formula, a measured one (COD 1528988) in space group P2_1/c."]}, "run_times": {"this_property": ["Our DFT code, r²SCAN single point (12 atoms, 96 k-points): 13 s on 4 vCPUs (AMD EPYC).", "Our DFT code, HSE06 single point with band energies (12 atoms, 36 k-points, bands at 10 k-points): 60 s on 16 vCPUs (AMD EPYC).", "Our DFT code, r²SCAN single point with band energies (12 atoms, 128 k-points, bands at 4 k-points): 17 s on 4 vCPUs (AMD EPYC).", "Our DFT code, r²SCAN DFPT Γ-point phonons, permittivity and Born charges with their ground state (12 atoms, 96 k-points, further k-points of its own for the field's response): 32 s on 16 vCPUs (AMD EPYC).", "pydefect, finite-size charge corrections, 51 runs: 2 to 3 s each on 4 vCPUs, summing to 1.8 min.", "Its runs, timed or not, include those on the perfect crystal, and any on an element, but not those behind its hull of competing phases."]}}